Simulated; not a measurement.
{"formula": "Pd2Ag5Al", "space_group": "Pbam", "property": "barrier to an atom's migration", "of": {"atom": "Ag", "mechanism": "vacancy", "path": "the easiest"}, "method": {"name": "r²SCAN in a supercell, on paths from nudged elastic bands in the learned potential PET-MAD", "program": "The DFT code, with UPET 0.3.1 and ASE 3.30 for the paths", "known_error": "For vacancies in eight pure metals in our tests, plain r²SCAN missed measured barriers by 0.12 eV on average."}, "notes": ["The barrier is the least energy, above the lowest form of one isolated vacancy, at which the hops that were found join into an endless path. The energy to make the vacancy, its binding to other defects, and zero-point motion are left out.", "The supercell has 64 atoms and repeats every 9.8 Å, with the crystal's lattice held. The vacancy is neutral, since the crystal is a metal.", "The potential's own figures and the size corrections come from structures that the learned potential PET-MAD relaxed and DFT didn't. The potential was trained on r²SCAN.", "Each energy has its own size correction, for the strain between the defect and its periodic copies, which the potential finds in a cell of 256 atoms.", "An element's sites are numbered in the order in which the structure lists them.", "The search follows a limited number of forms and hops, and can miss a lower path.", "Fixed settings of the search for hops, unless a run says otherwise: BFGS relaxes the defect's forms to 0.015 eV/Å or for 150 steps, whichever comes first. Each hop is first relaxed halfway along, in up to 5 of the roomiest ways past the atoms in between. Only hops that may bear on a barrier, and a few more, get a band, by one of those ways. Another way gets one only if its middle lies below that band's top, so a lower way can be missed. A band starts with 5 to 9 images between its ends, and has springs of 1 eV/Å² and the improved tangent. FIRE moves it to 0.3 eV/Å or for 25 steps, and then, with its top image climbing and looser limits for the others, to 0.04 eV/Å or for 80 steps. A band that passes a resting place is split there. A top image that hasn't settled is then moved on its own, by BFGS. A hop is given up if its ends relax to other places, if over 0.12 eV/Å is left on its top image, or if an atom jumps over 2.2 Å between images. In a larger cell BFGS relaxes each form and saddle to 0.01 eV/Å or for 110 steps, with a saddle kept from moving along its unstable mode, or along its band if none is found. It counts as lost there if its fastest atom's distance to one of its 4 nearest neighbours changes by over 0.3 Å. Any band still running 120 minutes into the search is stopped, and so is any relaxation at 180 minutes.", "Fixed settings of the denser bands in PET-MAD: up to 12 hops that still have no saddle, and may decide the easiest path or the barrier that was asked for, get such bands from two starts, and keep the lower. Those have 7 to 35 images between their ends, whatever number the run has set, and springs of 5 eV/Å². FIRE moves them whole for up to 250 steps, and only then do their top images climb, by BFGS. They are given up 220 minutes into the search, and in this potential the search's other two limits on time are 180 minutes longer than usual.", "Fixed settings of DFT's correction of a hop: it takes up to 10 quasi-Newton steps, which start from the potential's force constants and move no atom over 0.2 Å. They end once the next is predicted to change the energy by under 0.02 eV, or 0.06 after the last that is allowed, and that change is added. A saddle whose first forces reach 0.15 eV/Å (rms) is also tested by a step off it, if any step is left."], "values": {"barrier_eV": 0.33, "path_crosses_the_crystal": "along c", "hops_calculated_in_DFT": [{"between": "Ag1 and Ag2", "length_Å": 2.77, "saddle_above_the_lowest_form_eV": 0.33}, {"between": "Ag2 and Ag3", "length_Å": 2.77, "saddle_above_the_lowest_form_eV": 0.34}], "energy_above_the_lowest_form_eV": {"Ag1": 0.0, "Ag2": 0.03, "Ag3": 0.05}, "neighbours_of_the_moving_atom": {"at_the_limiting_saddle": "2 Pd at 2.67 to 2.77 Å, 5 Ag at 2.68 to 2.99 Å and 1 Al at 2.68 Å", "nearest_other_atom_there": "Pd at 3.49 Å", "nearest_Pd_there_had_they_not_moved": "2.46 to 2.63 Å", "nearest_Pd_when_it_is_on_its_lattice_site": "4 at 2.80 to 2.95 Å"}, "size_correction_in_the_barrier_eV": 0.02, "by_the_learned_potential_alone": {"barrier_eV": 0.32, "energies_along_the_limiting_hop_without_size_correction_eV": [0.0, 0.1, 0.23, 0.29, 0.26, 0.11, 0.0], "limiting_hop_bows_by_Å": 0.0}}, "structure": {"cell": {"a": 5.719, "b": 11.356, "c": 4.002}, "sites": [["Pd", "4g", 0.1885, 0.3948, 0], ["Ag", "2b", 0, 0, 0.5], ["Ag", "4g", 0.1997, 0.1351, 0], ["Ag", "4h", 0.0536, 0.7486, 0.5], ["Al", "2d", 0, 0.5, 0.5]], "relaxed_in": "r²SCAN", "starting_structure": "a guess, made by putting other elements into a known structure and scaling its cell"}, "ground_state": {"method": "r²SCAN", "program": "dft", "energy_above_hull_meV_per_atom": 100, "magnetic_order": "none"}, "notes_on_the_results": {"notes": ["As the potential relaxes it, without DFT, the vacancy is lowest at Ag2. It is 0.02 eV higher at Ag1 and 0.06 eV higher at Ag3.", "For the lowest vacancy, the other forms and the other saddle, DFT's energy is that of a structure which the potential relaxed and DFT didn't, since DFT's forces on it were already small. Only hops between Ag's own sites were tried, though in an alloy a path through another element's may be lower.", "On the potential's vacancy and saddle, r²SCAN found forces of 0.03 eV/Å (rms). Relaxing the saddle in r²SCAN moved atoms by up to 0.11 Å. That took 1 step for the saddle.", "Of 11 candidate hops, the potential has a finished band for 5. With no correction for the cell's size, it has the limiting hop's top at 0.29 eV. The lowest hops that this calculation left to the potential are one from Ag2 to Ag3, of 2.80 Å, with its top at 0.54 eV; one from Ag3 to Ag3, of 2.86 Å along a, at 0.67 eV; one from Ag1 to Ag3, of 2.87 Å in the ab plane, at 0.68 eV. Those with no finished band include one from Ag2 to Ag2, of 3.87 Å along ⟨210⟩, whose roughly relaxed middle lies at 2.27 eV.", "Joining hops into one network in all three directions takes 0.55 eV, by a calculation that rests partly on structures which only the potential relaxed.", "In the supercell the potential has 0.29 eV for the saddle that limits its own easiest path, and on the same structures, with no atom moved, a second potential, PET-OMat, has 0.31 eV."]}, "run_times": {"this_property": ["The learned potential PET-MAD, relaxations and nudged elastic bands for a vacancy's hops, then single points of the smaller cell in PET-OMat (63 atoms, at least 5 paths, minima and saddles relaxed again with 255 atoms): 4.0 min on 16 vCPUs (AMD EPYC).", "The learned potential PET-MAD, finite-difference Hessian to precondition DFT's steps, 5 runs (63 atoms): 44 to 62 s each on 4 vCPUs (AMD EPYC), summing to 4.7 min.", "r²SCAN single point, 6 runs (63 atoms, 60 k-points): 79 s to 3.3 min each on 16 vCPUs, summing to 14 min.", "Together these used 5.2 vCPU-hours."]}}